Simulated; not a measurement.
{"formula": "Ba2PdSn6", "space_group": "P-3m1", "property": "relaxed structure and formation energy", "method": {"name": "r²SCAN", "program": "dft", "known_error": "On alloys and other crystals with few anions or none in our tests, it missed measured formation enthalpies by 0.05 eV per atom and volumes by 1.5% on average. Its competing phases and elements may have used any of our builds. Put on one zero, their energies agreed within 0.13 meV per atom in nine of ten, but about one magnetic run in fifty ended in another state."}, "notes": ["A learned potential took the relaxation's first steps, and DFT finished it. No distortion of lower symmetry was looked for, except any that an order of spins or orbitals brings, so the crystal may be unstable against one.", "The values with spin–orbit coupling rest on a further run, with no atom moved. All the others leave it out.", "The hull is built from a list of measured and predicted phases of these elements, in the same method. Most of those were relaxed by a learned potential and then loosely by DFT, which in a few left the potential's cell as it was.", "In our tests the cohesive energies of 22 transition metals missed by 0.4 eV per atom on average, and a compound carries its elements' errors in proportion.", "The states at the Fermi level are averaged over about 0.1 eV.", "The formation energy is relative to bcc Ba, fcc Pd (ferromagnetic in r²SCAN, unlike the real metal; the moments lower that metal by about 10 meV per Pd atom) and grey Sn.", "Our list of phases has no other structure of this formula, so none was compared.", "r²SCAN puts grey tin, the reference for Sn, about 0.1 eV per atom too far below white tin, the metal (against the real difference in Mehl et al., arXiv:2010.07168). So a metal's formation energy can be about 0.1 eV too high for each Sn atom, as our fit to measured intermetallics also finds, with a wide scatter. That changes its energy above the hull only where elemental Sn is a competing phase."], "values": {"formation_energy_eV_per_atom": -0.556, "energy_above_hull_meV_per_atom": 51, "cohesive_energy_eV_per_atom": 3.64, "band_gap_eV": 0.0, "states_at_fermi_level_per_eV_per_atom": 0.36, "unenhanced_sommerfeld_coefficient_mJ_per_K2_per_mol_of_atoms": 0.86, "density_g_per_cm3": 6.91, "volume_Å3_per_atom": 29.19, "magnetic_order": "none", "formation_energy_with_spin_orbit_eV_per_atom": -0.555, "band_gap_with_spin_orbit_eV": 0.0, "states_at_fermi_level_with_spin_orbit_per_eV_per_atom": 0.37, "dimensions_of_bonding": 3, "is_polar": false, "nearest_neighbours_Å": {"Pd–Sn": 2.76, "Ba–Sn": 3.62}, "neighbours": {"Ba": "12 Sn (3 at 3.62, 6 at 3.63 and 3 at 3.79 Å)", "Pd": "6 Sn at 2.76 Å [octahedron, angles 77 to 103°]", "Sn": "1 Pd at 2.76 Å, 6 Sn (2 at 3.01, 2 at 3.43 and 2 at 3.61 Å) and 4 Ba (1 at 3.62, 2 at 3.63 and 1 at 3.79 Å)"}, "lowest_mixture_of_other_formulas": [{"formula": "BaPdSn3", "space_group": "I4mm", "share_of_atoms": 0.556, "formation_energy_eV_per_atom": -0.674, "structure_is_from": "the Materials Project"}, {"formula": "BaSn2", "space_group": "P-3m1", "share_of_atoms": 0.333, "formation_energy_eV_per_atom": -0.696, "structure_is_from": "the Materials Project"}, {"formula": "Sn", "share_of_atoms": 0.111}], "energy_above_that_mixture_meV_per_atom": 51}, "structure": {"cell": {"a": 7.037, "c": 6.126}, "sites": [["Ba", "2d", "1/3", "2/3", 0.168], ["Pd", "1a", 0, 0, 0], ["Sn", "6i", 0.1623, 0.8377, 0.685]], "relaxed_in": "r²SCAN", "before_relaxation": {"source": "a calculated one from the Alexandria database", "space_group": "P-3m1", "cell": {"a": 7.01, "c": 6.208}, "sites": [["Ba", "2d", "1/3", "2/3", 0.167], ["Pd", "1a", 0, 0, 0], ["Sn", "6i", 0.1652, 0.8348, 0.6854]]}}, "notes_on_the_results": {"notes": ["The relaxed crystal is itself among the listed phases, one from Alexandria.", "No moments survive from a start with parallel spins."]}, "run_times": {"relaxation_and_ground_state": ["The learned potential PET-MAD, first guess at the structure, which DFT may not use (9 atoms): 13 s on 4 vCPUs (Intel Xeon).", "r²SCAN single point, 4 runs (9 atoms): from 7 s (48 k-points, spin-polarised) to 13 s (150 k-points, light settings) on 4 vCPUs, summing to 42 s.", "r²SCAN relaxation (9 atoms, 162 k-points, 7 steps): 21 s on 4 vCPUs (Intel Xeon 6975P-C).", "r²SCAN single point with band energies (9 atoms, 180 k-points, bands at 114 k-points): 38 s on 4 vCPUs (Intel Xeon Platinum 8259CL).", "r²SCAN single point with density of states (9 atoms, 80 k-points, 640-point k-mesh for the density of states): 11 s on 4 vCPUs (Intel Xeon 6975P-C).", "r²SCAN+SOC single point with density of states (9 atoms, 80 k-points, 640-point k-mesh for the density of states): 25 s on 16 vCPUs (Intel Xeon).", "Together these used 15 vCPU-minutes."]}}